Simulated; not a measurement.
{"formula": "Ba3As14", "space_group": "P2_1/c", "property": "point defect", "of": {"defect": "Sn on As's site", "site": ["As", "4e", 0.3438, 0.7183, 0.7202]}, "method": {"name": "HSE06 supercell at one k-point, with the atoms held where r²SCAN+rVV10 left them after a search in PBEsol, and corrected for its size", "program": "VASP 6.6.1, with our DFT code for the band gap and the permittivities, and pydefect 0.10.1 for the correction", "known_error": "Only two deep acceptors' levels were checked, which were 0.06 and 0.13 eV deeper than measured; it binds localised holes less deeply than our study in r²SCAN, by up to 2 eV in the widest gaps."}, "notes": ["Only the nearest neighbours are listed, so longer bonds may be left out.", "The remaining notes are on the crystal's structure and ground state.", "The gap in r²SCAN+rVV10 is typically 20 to 30% too narrow, by our tests."], "caution": "Some of these results are doubtful; see the notes after them.", "values": {"host_band_gap_eV": 1.76, "stable_charges": [0, -1], "further_charges_may_be_stable": true, "transition_levels": [{"charges": "0/-1", "above_valence_band_eV": 0.37, "below_conduction_band_eV": 1.39}]}, "structure": {"cell": {"a": 6.866, "b": 13.671, "c": 12.18, "beta": 124.09}, "sites": [["Ba", "2a", 0, 0, 0], ["Ba", "4e", 0.1816, 0.1565, 0.3742], ["As", "4e", 0.0409, 0.1437, 0.639], ["As", "4e", 0.2587, 0.2213, 0.1322], ["As", "4e", 0.2932, 0.5031, 0.1855], ["As", "4e", 0.3155, 0.079, 0.8724], ["As", "4e", 0.3438, 0.7183, 0.7202], ["As", "4e", 0.3539, 0.686, 0.5265], ["As", "4e", 0.3899, 0.5595, 0.8238]], "relaxed_in": "r²SCAN+rVV10", "starting_structure": "a measured one from the Crystallography Open Database"}, "ground_state": {"method": "r²SCAN+rVV10", "program": "our DFT code", "energy_above_hull_meV_per_atom": 0, "magnetic_order": "none"}, "notes_on_the_results": {"notes": ["Charges from +1 to −1 were calculated, in a supercell of 68 atoms whose images lie 12.2 Å apart. There, at one mean-value k-point, away from Γ, VASP relaxed eleven defect structures with PBEsol, and then, with r²SCAN+rVV10, the best at each charge that the defect held. A relaxation stops, often at its first step in the second functional, once it is predicted to gain under 4 meV more in the first or 8 meV in the second, and that gain is counted. One that runs out of steps may have up to 50 meV left. The size correction (after Kumagai and Oba) uses a static permittivity of 13.7 to 18.0 by axis. Of three sites it is on the one that is lowest at a charge of −1, by 0.03 and 0.74 eV in PBEsol. Its other charges were started only there, and on another site its levels may differ. Of the seven sites that As has, only three were calculated.", "VASP then ran HSE06 on four of the defect's structures and on the perfect cell, with the atoms held. Those are the states that were stable in r²SCAN or might become so, and the hybrid hasn't tested any other charge. The valence-band top is the perfect cell's highest level, moved by r²SCAN's step from its k-point to the true top, and the gap of 1.8 eV is HSE06's by our DFT code.", "A charge of +1 isn't counted, since its last carriers are probably the band's own, which only so small a cell holds near the defect.", "As the Fermi level rises through the gap, the defect's charge seems to go from +1 to 0, then −1. (+1/0) isn't settled, and came out 0.05 eV above the valence-band top and 1.70 eV below the conduction-band bottom. (0/−1) lies 0.37 eV above the valence-band top and 1.39 eV below the conduction-band bottom.", "Counting from the valence-band top, the study from r²SCAN+rVV10's energies, in the same gap, has (0/−1) at 0.38 eV. That study's energy at a charge of 0 isn't plain r²SCAN's, whose self-interaction tends to spread a carrier. The trapped hole's energy is taken from its orbital, as calculated in the same structure without that carrier.", "At a charge of −1, it has 3 As at 2.63 to 2.70 Å, where As had 3 As at 2.43 Å. At a charge of 0, with one unpaired electron and 37% of the atoms' spin on one Sn, it has 3 As at 2.61 to 2.66 Å, where As had 3 As at 2.43 Å. At a charge of +1, it has 3 As at 2.63 to 2.68 Å, where As had 3 As at 2.43 Å, and lies 0.3 Å off the site.", "With self-interaction taken out, the study in r²SCAN traps a hole 0.38 eV from the valence-band top, at a charge of 0. Methods can differ by half an eV or more on such a carrier, even on one structure.", "No starting structure put a second hole into the first one's distortion, so a state with two may lie lower than any here, which would deepen its level or add one."]}, "run_times": {"this_property": ["Our DFT code, r²SCAN single point (34 atoms, 12 k-points): 34 s on 4 vCPUs (AMD EPYC).", "Our DFT code, r²SCAN single point (34 atoms, 54 k-points): 30 s on 16 vCPUs (AMD EPYC).", "Our DFT code, r²SCAN single point with band energies, 3 runs (34 atoms, 12 k-points): from 56 s (bands at 49 k-points) to 66 s (bands at 55 k-points) on 16 vCPUs (AMD EPYC), summing to 3.1 min.", "Our DFT code, HSE06 single point with band energies (34 atoms, 6 k-points, bands at 6 k-points): 6.6 min on 32 vCPUs (AMD EPYC).", "Our DFT code, r²SCAN single point with band energies (34 atoms, 24 k-points, bands at 4 k-points): 23 s on 16 vCPUs (AMD EPYC).", "Our DFT code, r²SCAN DFPT Γ-point phonons, permittivity and Born charges with their ground state (34 atoms, 36 k-points, 60-point k-mesh for the density and further k-points of its own for the field's response): 13 min on 16 vCPUs (AMD EPYC).", "pydefect, finite-size charge corrections, 30 runs: 2 to 3 s each on 4 vCPUs (AMD EPYC), summing to 69 s.", "Its runs, timed or not, include those on the perfect crystal, and the semilocal search for the defect's structures."]}}